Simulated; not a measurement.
{"formula": "MgAs4", "space_group": "P4_12_12", "property": "infrared spectrum", "method": {"name": "r²SCAN, from the harmonic vibrations at Γ and the Born charges", "program": "dft", "known_error": "In our tests of r²SCAN on 200 measured infrared and Raman lines of 41 crystals, half of the frequencies were within 1.6% and nine in ten within 7%, soft ones worst, but no intensity was compared with a measurement."}, "notes": ["By symmetry, the optical modes are 7A1 + 8B1 + 7B2, seen in Raman spectra alone; 7A2, seen in infrared spectra alone; and 14E, seen in both Raman and infrared spectra.", "Only a few kinds of bond are examined in naming a mode's motion, so it may also stretch others.", "The lines are at their harmonic, transverse frequencies. Stability away from Γ wasn't calculated. Intensities are areas, averaged over directions and for a mole of the formula as it's written. A relative one has the largest as 100, and is null where symmetry forbids the line. Brackets give the direction of the field that is absorbed. Only the main shares of the kinetic energy are given.", "The remaining notes are on the crystal's structure and ground state.", "The gap in r²SCAN is typically 20 to 30% too narrow, by our tests."], "caution": "Some of these results are doubtful; see the notes after them.", "structure": {"cell": {"a": 5.435, "c": 15.895}, "sites": [["Mg", "4a", 0.1974, 0.1974, 0], ["As", "8b", 0.0205, 0.9007, 0.1251], ["As", "8b", 0.0692, 0.676, 0.7975]], "relaxed_in": "r²SCAN", "starting_structure": "a measured one from the Crystallography Open Database"}, "values": {"infrared_active_lines": 21, "strongest_line_cm-1": 251, "its_intensity_km_per_mol": 177, "total_intensity_km_per_mol": 801, "highest_polar_longitudinal_frequency_cm-1": 300, "lines": [{"frequency_cm-1": 45, "symmetry": "A1", "relative_intensity": null, "raman_active": true, "kinetic_energy": "As 95%"}, {"frequency_cm-1": 48, "symmetry": "B2", "relative_intensity": null, "raman_active": true, "kinetic_energy": "As 95%"}, {"frequency_cm-1": 55, "symmetry": "B1", "relative_intensity": null, "raman_active": true, "kinetic_energy": "As 86%"}, {"frequency_cm-1": 65, "symmetry": "A2 (∥ c)", "relative_intensity": 0, "raman_active": false, "kinetic_energy": "As 90%"}, {"frequency_cm-1": 82, "symmetry": "E (⊥ c)", "relative_intensity": 0, "raman_active": true, "kinetic_energy": "As 98%"}, {"frequency_cm-1": 85, "symmetry": "E (⊥ c)", "relative_intensity": 1, "raman_active": true, "kinetic_energy": "As 98%"}, {"frequency_cm-1": 88, "symmetry": "B1", "relative_intensity": null, "raman_active": true, "kinetic_energy": "As 97%"}, {"frequency_cm-1": 93, "symmetry": "A2 (∥ c)", "relative_intensity": 1, "raman_active": false, "kinetic_energy": "As 72%, Mg 28%"}, {"frequency_cm-1": 97, "symmetry": "E (⊥ c)", "relative_intensity": 22, "raman_active": true, "kinetic_energy": "As 71%, Mg 29%"}, {"frequency_cm-1": 101, "symmetry": "A1", "relative_intensity": null, "raman_active": true, "kinetic_energy": "As 83%, Mg 17%"}, {"frequency_cm-1": 109, "symmetry": "B1", "relative_intensity": null, "raman_active": true, "kinetic_energy": "As 90%"}, {"frequency_cm-1": 113, "symmetry": "A2 (∥ c)", "relative_intensity": 0, "raman_active": false, "kinetic_energy": "As 78%, Mg 22%"}, {"frequency_cm-1": 114, "symmetry": "E (⊥ c)", "relative_intensity": 0, "raman_active": true, "kinetic_energy": "As 85%, Mg 15%"}, {"frequency_cm-1": 125, "symmetry": "E (⊥ c)", "relative_intensity": 8, "raman_active": true, "kinetic_energy": "As 86%"}, {"frequency_cm-1": 134, "symmetry": "B2", "relative_intensity": null, "raman_active": true, "kinetic_energy": "As 98%"}, {"frequency_cm-1": 137, "symmetry": "B1", "relative_intensity": null, "raman_active": true, "kinetic_energy": "Mg 73%, As 27%"}, {"frequency_cm-1": 140, "symmetry": "A1", "relative_intensity": null, "raman_active": true, "kinetic_energy": "As 98%"}, {"frequency_cm-1": 142, "symmetry": "E (⊥ c)", "relative_intensity": 48, "raman_active": true, "kinetic_energy": "As 79%, Mg 21%"}, {"frequency_cm-1": 153, "symmetry": "B1", "relative_intensity": null, "raman_active": true, "kinetic_energy": "As 93%"}, {"frequency_cm-1": 156, "symmetry": "E (⊥ c)", "relative_intensity": 53, "raman_active": true, "kinetic_energy": "As 55%, Mg 45%"}, {"frequency_cm-1": 164, "symmetry": "B2", "relative_intensity": null, "raman_active": true, "kinetic_energy": "As 100%"}, {"frequency_cm-1": 164, "symmetry": "A2 (∥ c)", "relative_intensity": 9, "raman_active": false, "kinetic_energy": "Mg 57%, As 43%"}, {"frequency_cm-1": 221, "symmetry": "B1", "relative_intensity": null, "raman_active": true, "kinetic_energy": "As 87%", "motion": "stretches As–As"}, {"frequency_cm-1": 225, "symmetry": "E (⊥ c)", "relative_intensity": 5, "raman_active": true, "kinetic_energy": "As 97%", "motion": "stretches As–As"}, {"frequency_cm-1": 227, "symmetry": "A1", "relative_intensity": null, "raman_active": true, "kinetic_energy": "As 100%", "motion": "stretches As–As"}, {"frequency_cm-1": 241, "symmetry": "B2", "relative_intensity": null, "raman_active": true, "kinetic_energy": "As 73%, Mg 27%", "motion": "stretches As–As"}, {"frequency_cm-1": 241, "symmetry": "A1", "relative_intensity": null, "raman_active": true, "kinetic_energy": "As 87%", "motion": "stretches As–As"}, {"frequency_cm-1": 243, "symmetry": "E (⊥ c)", "relative_intensity": 5, "raman_active": true, "kinetic_energy": "As 99%", "motion": "stretches As–As"}, {"frequency_cm-1": 244, "symmetry": "E (⊥ c)", "relative_intensity": 50, "raman_active": true, "kinetic_energy": "As 86%", "motion": "stretches As–As"}, {"frequency_cm-1": 244, "symmetry": "B2", "relative_intensity": null, "raman_active": true, "kinetic_energy": "As 90%", "motion": "stretches As–As"}, {"frequency_cm-1": 244, "symmetry": "A2 (∥ c)", "relative_intensity": 2, "raman_active": false, "kinetic_energy": "As 90%", "motion": "stretches As–As"}, {"frequency_cm-1": 249, "symmetry": "A1", "relative_intensity": null, "raman_active": true, "kinetic_energy": "As 57%, Mg 43%", "motion": "stretches As–As"}, {"frequency_cm-1": 251, "symmetry": "E (⊥ c)", "relative_intensity": 100, "raman_active": true, "kinetic_energy": "Mg 72%, As 28%"}, {"frequency_cm-1": 252, "symmetry": "B2", "relative_intensity": null, "raman_active": true, "kinetic_energy": "As 51%, Mg 49%"}, {"frequency_cm-1": 254, "symmetry": "B1", "relative_intensity": null, "raman_active": true, "kinetic_energy": "As 82%, Mg 18%", "motion": "stretches As–As"}, {"frequency_cm-1": 259, "symmetry": "E (⊥ c)", "relative_intensity": 20, "raman_active": true, "kinetic_energy": "As 98%", "motion": "stretches As–As"}, {"frequency_cm-1": 262, "symmetry": "A2 (∥ c)", "relative_intensity": 30, "raman_active": false, "kinetic_energy": "As 89%", "motion": "stretches As–As"}, {"frequency_cm-1": 262, "symmetry": "A1", "relative_intensity": null, "raman_active": true, "kinetic_energy": "As 80%, Mg 20%", "motion": "stretches As–As"}, {"frequency_cm-1": 271, "symmetry": "E (⊥ c)", "relative_intensity": 0, "raman_active": true, "kinetic_energy": "As 95%", "motion": "stretches As–As"}, {"frequency_cm-1": 276, "symmetry": "B1", "relative_intensity": null, "raman_active": true, "kinetic_energy": "Mg 61%, As 39%"}, {"frequency_cm-1": 277, "symmetry": "B2", "relative_intensity": null, "raman_active": true, "kinetic_energy": "As 93%", "motion": "stretches As–As"}, {"frequency_cm-1": 287, "symmetry": "A2 (∥ c)", "relative_intensity": 99, "raman_active": false, "kinetic_energy": "Mg 55%, As 45%"}, {"frequency_cm-1": 288, "symmetry": "E (⊥ c)", "relative_intensity": 0, "raman_active": true, "kinetic_energy": "Mg 67%, As 33%"}]}, "ground_state": {"method": "r²SCAN", "program": "dft", "energy_above_hull_meV_per_atom": 0, "magnetic_order": "none"}, "notes_on_the_results": {"notes": ["The second strongest line, at 287 cm⁻¹, is 99% as strong as the strongest, so a small error could make them change places.", "The Born charges, as means over directions and each element's atoms, are 2.30 for Mg and −0.58 for As. A line's dipole needn't follow from the mean Born charges, since their principal values run from −1.55 to 0.60 for As."]}, "run_times": {"this_property": ["r²SCAN DFPT Γ-point phonons, permittivity and Born charges with their ground state (20 atoms, 50 k-points, further k-points of its own for the field's response): 3.2 min on 16 vCPUs (AMD EPYC)."]}}